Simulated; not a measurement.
{"formula": "TiV2O6", "space_group": "C2/m", "property": "altermagnetism and spin splitting", "method": {"name": "r²SCAN+U (U = 1.4 eV on Ti and 1 eV on V)", "program": "dft", "known_error": "Its classing of a given order agreed with a second analysis for all 137 antiferromagnets in our tests, so it is as sure as the calculated order and structure."}, "notes": ["These values belong to the calculated collinear order, which may well not be the real one, and another order would have others.", "The remaining notes are on the crystal's structure and ground state.", "r²SCAN+U can choose the wrong magnetic order, or give one to a crystal that really has none.", "A U can give moments to a compound with one d electron that really has none, as it does the metal SrVO₃, and VO₂, whose ions really pair."], "caution": "The crystal's structure or ground state is in some doubt; see the notes after the results.", "structure": {"cell": {"a": 10.1, "b": 3.178, "c": 7.053, "beta": 93.46}, "sites": [["Ti", "2a", 0, 0, 0], ["V", "4i", 0.2683, 0, 0.682], ["O", "4i", 0.1384, 0, 0.819], ["O", "4i", 0.1728, 0, 0.4217], ["O", "4i", 0.4142, 0, 0.8699]], "relaxed_in": "r²SCAN+U (U = 1.4 eV on Ti and 1 eV on V)", "starting_structure": "a calculated one from the Alexandria database"}, "values": {"is_altermagnet": false, "largest_spin_moment_within_a_sphere_μB": 0.72}, "ground_state": {"method": "r²SCAN+U", "program": "dft", "energy_above_hull_meV_per_atom": 91, "magnetic_order": "antiferromagnetic", "kind_of_order_is_decided_in_this_method": false}, "notes_on_the_results": {"notes": ["In the calculated order, spins are parallel out to 3.18 Å, and opposed in all of the V–V pairs at 4.79 Å and in none at 5.29 Å. The real crystal's pattern can be another.", "It isn't an altermagnet, since a translation takes one spin's atoms to the other's, which makes the two spins' bands the same at every k-point. None of the orders that were searched is one.", "The remaining notes are on the crystal's structure and ground state.", "The magnetic order is undecided, since the lowest states are too close to rank with confidence.", "The gap depends on the order: in r²SCAN+U and on the same k-points, another state, with a net moment of 2.0 μB per formula unit, has a gap that is 0.22 eV narrower."]}}